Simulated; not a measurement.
{"formula": "V3Si2", "space_group": "P4/mbm", "property": "electric field gradients and quadrupole couplings", "method": {"name": "r²SCAN", "program": "dft", "known_error": "In our tests on 74 crystals, none a known magnet or with a U, 83 quadrupole couplings lay typically 10% from the measured ones, but small ones can be far off, and in four salts with nearly degenerate d orbitals Fe's Mössbauer splittings were mostly 1.6 to 3 times too large."}, "notes": ["The gradients are for atoms at rest. Vzz is the tensor's principal value of largest size. A coupling is the size of eQVzz/h, for the isotope's tabulated quadrupole moment Q (Stone, IAEA, INDC(NDS)-0833, 2021). A site's number counts its element's sites in the structure's order.", "The gradients are those of the magnetic state, whose order, uneven filling of the orbitals or slight distortion can give a site a gradient or an asymmetry that the structure's symmetry forbids. Where it makes a site's atoms differ, the largest is given. An NQR line leaves out the hyperfine field of that order, which would split it.", "The remaining notes are on the crystal's structure and ground state.", "r²SCAN can give a metal moments that are too large, or that the real one lacks, and can choose the wrong order."], "caution": "Some of these results are doubtful; see the notes after them.", "structure": {"cell": {"a": 6.346, "c": 3.239}, "sites": [["V", "2a", 0, 0, 0], ["V", "4h", 0.17, 0.67, 0.5], ["Si", "4g", 0.3695, 0.8695, 0]], "relaxed_in": "r²SCAN", "starting_structure": "a calculated one from the Open Quantum Materials Database"}, "values": {"sites": {"V1": {"Vzz_1e21_V_per_m2": 1.55, "asymmetry": 0.0, "Vzz_axis": "along c", "isotope": "51V", "quadrupole_coupling_size_MHz": 1.95, "highest_NQR_line_MHz": 0.417}, "V2": {"Vzz_1e21_V_per_m2": -1.23, "asymmetry": 0.25, "Vzz_axis": "along c", "isotope": "51V", "quadrupole_coupling_size_MHz": 1.55, "highest_NQR_line_MHz": 0.33}, "Si": {"Vzz_1e21_V_per_m2": -1.43, "asymmetry": 0.15}}}, "ground_state": {"method": "r²SCAN", "program": "dft", "energy_above_hull_meV_per_atom": 66, "magnetic_order": "ferromagnetic"}, "notes_on_the_results": {"notes": ["By Löwdin's projections, V1's d orbitals hold 3.97 electrons, and dxy + dx²−y² − (dxz + dyz)/2 − dz² is +0.09, with z along the axis of Vzz; V2's d orbitals hold 4.17 electrons, and dxy + dx²−y² − (dxz + dyz)/2 − dz² is −0.10, with z along the axis of Vzz. These counts move charge from anions to cations, so they compare only between sites with like neighbours, and to about 0.03 electron. A positive imbalance makes Vzz more positive, but uneven p orbitals, which aren't counted, often outweigh it.", "At Si, a coarser mesh of k-points may change the gradient by up to a quarter, or by 0.04 × 10²¹ V/m² where it is small."]}, "run_times": {"this_property": ["r²SCAN single point with electric field gradients, 2 runs (10 atoms, spin-polarised): 49 s (1,372 k-points) and 83 s (2,916 k-points) on 16 vCPUs (AMD EPYC).", "r²SCAN single point (10 atoms, 640 k-points, spin-polarised): 1.7 min on 4 vCPUs (AMD EPYC).", "Together these used 42 vCPU-minutes."]}}